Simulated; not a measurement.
{"formula": "FeCO3", "space_group": "C2/c", "property": "Bader charges", "method": {"name": "r²SCAN+U (U = 2.5 eV on Fe), with Bader's analysis of the density", "program": "our DFT code", "known_error": "In our tests on over 100 crystals, our DFT code's and VASP's mean charges of an element differed by 0.01 e in the median, and by about 0.3 e at most, in perchlorates, where our DFT code's match a calculation with all the electrons."}, "notes": ["A Bader charge is not an oxidation state: in a salt it's usually smaller, and in an alloy it also counts how the atoms share the space.", "Our own script averages the atoms' charges, and gives any maximum of the density on a bond between two like atoms of a non-metal or metalloid to those atoms.", "The remaining notes are on the crystal's structure and ground state.", "In our tests on oxides, the gap in r²SCAN with a U missed measured ones by 0.5 eV on average, and was about as often too wide as too narrow.", "r²SCAN+U can choose the wrong magnetic order, or give one to a crystal that really has none.", "With a U, an order of the d orbitals can distort a crystal far more than it really does."], "values": {"mean_charges_e": {"Fe": 1.55, "C": 2.38, "O": -1.31}, "mean_basin_volumes_Å3": {"Fe": 9.6, "C": 2.9, "O": 12.2}}, "structure": {"cell": {"a": 8.066, "b": 4.749, "c": 5.763, "beta": 117.32}, "sites": [["Fe", "4c", 0.25, 0.25, 0], ["C", "4e", 0, 0.2458, 0.25], ["O", "4e", 0, 0.9754, 0.25], ["O", "8f", 0.1369, 0.3813, 0.2464]], "relaxed_in": "r²SCAN+U (U = 2.5 eV on Fe)", "starting_structure": "a measured one from the Crystallography Open Database"}, "ground_state": {"method": "r²SCAN+U", "program": "our DFT code", "energy_above_hull_meV_per_atom": 0, "magnetic_order": "antiferromagnetic"}, "notes_on_the_results": {"notes": ["The remaining notes are on the crystal's structure and ground state.", "The crystal's relaxation began in space group R-3c with 10 atoms in the primitive cell, and didn't keep that symmetry."]}, "run_times": {"this_property": ["Our DFT code, r²SCAN+U single point with Bader charges (20 atoms, 192 k-points, spin-polarised): 46 s on 16 vCPUs (Intel Xeon)."]}}